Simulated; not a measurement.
{"formula": "Nb3MoIr4", "space_group": "Pmmm", "property": "relaxed structure and formation energy", "method": {"name": "r²SCAN", "program": "dft", "known_error": "On alloys and other crystals with few anions or none in our tests, it missed measured formation enthalpies by 0.05 eV per atom and volumes by 1.5% on average. Its competing phases and elements may have used any of our builds. Put on one zero, their energies agreed within 0.13 meV per atom in nine of ten, but about one magnetic run in fifty ended in another state."}, "notes": ["A learned potential took the relaxation's first steps, and DFT finished it. No distortion of lower symmetry was looked for, except any that an order of spins or orbitals brings, so the crystal may be unstable against one.", "The values with spin–orbit coupling rest on a further run, with no atom moved. All the others leave it out.", "The hull is built from a list of measured and predicted phases of these elements, in the same method. Most of those were relaxed by a learned potential and then loosely by DFT, which in a few left the potential's cell as it was.", "In our tests the cohesive energies of 22 transition metals missed by 0.4 eV per atom on average, and a compound carries its elements' errors in proportion.", "The states at the Fermi level are averaged over about 0.1 eV.", "A label such as Nb1 counts that element's sites, in the structure's order.", "The formation energy is relative to bcc Nb, bcc Mo and fcc Ir.", "Our list of phases has no other structure of this formula, so none was compared."], "structure": {"cell": {"a": 3.884, "b": 3.986, "c": 8.051}, "sites": [["Nb", "1a", 0, 0, 0], ["Nb", "2r", 0, 0.5, 0.2629], ["Mo", "1c", 0, 0, 0.5], ["Ir", "1f", 0.5, 0.5, 0], ["Ir", "1h", 0.5, 0.5, 0.5], ["Ir", "2s", 0.5, 0, 0.2533]], "relaxed_in": "r²SCAN", "before_relaxation": {"source": "a calculated one from the Alexandria database", "space_group": "Pmmm", "cell": {"a": 3.926, "b": 4.003, "c": 8.078}, "sites": [["Nb", "1a", 0, 0, 0], ["Nb", "2r", 0, 0.5, 0.2618], ["Mo", "1c", 0, 0, 0.5], ["Ir", "1f", 0.5, 0.5, 0], ["Ir", "1h", 0.5, 0.5, 0.5], ["Ir", "2s", 0.5, 0, 0.2535]]}}, "values": {"formation_energy_eV_per_atom": -0.535, "energy_above_hull_meV_per_atom": 5, "cohesive_energy_eV_per_atom": 7.21, "band_gap_eV": 0.0, "states_at_fermi_level_per_eV_per_atom": 0.71, "unenhanced_sommerfeld_coefficient_mJ_per_K2_per_mol_of_atoms": 1.68, "density_g_per_cm3": 15.23, "volume_Å3_per_atom": 15.58, "magnetic_order": "none", "formation_energy_with_spin_orbit_eV_per_atom": -0.533, "band_gap_with_spin_orbit_eV": 0.0, "states_at_fermi_level_with_spin_orbit_per_eV_per_atom": 0.72, "dimensions_of_bonding": 3, "is_polar": false, "nearest_neighbours_Å": {"Nb–Ir": 2.72, "Nb–Mo": 2.76, "Mo–Ir": 2.78}, "neighbours": {"Nb1": "8 Ir (4 at 2.78 and 4 at 2.82 Å) and 4 Nb at 2.91 Å [cuboctahedron]", "Nb2": "8 Ir (2 at 2.72, 4 at 2.78 and 2 at 2.87 Å), 2 Mo at 2.76 Å and 2 Nb at 2.91 Å [cuboctahedron]", "Mo": "4 Nb at 2.76 Å and 8 Ir at 2.78 Å [cuboctahedron]", "Ir1": "8 Nb (4 at 2.78 and 4 at 2.87 Å) and 4 Ir at 2.85 Å [cuboctahedron]", "Ir2": "4 Nb at 2.72 Å, 4 Mo at 2.78 Å and 4 Ir at 2.81 Å [cuboctahedron]", "Ir3": "2 Mo at 2.78 Å, 6 Nb (4 at 2.78 and 2 at 2.82 Å) and 4 Ir (2 at 2.81 and 2 at 2.85 Å) [cuboctahedron]"}, "shortest_distances_of_other_pairs_Å": {"Mo–Mo": 3.88}, "lowest_mixture_of_other_formulas": [{"formula": "NbIr", "space_group": "Cmcm", "share_of_atoms": 0.6, "formation_energy_eV_per_atom": -0.59}, {"formula": "NbIr3", "space_group": "P6_3/mmc", "share_of_atoms": 0.267, "formation_energy_eV_per_atom": -0.687, "structure_is_by_analogy": true}, {"formula": "NbMo15", "space_group": "Pm-3m", "share_of_atoms": 0.133, "formation_energy_eV_per_atom": -0.026, "structure_is_by_analogy": true}], "energy_above_that_mixture_meV_per_atom": 5}, "notes_on_the_results": {"notes": ["The NbIr₃ in the mixture lies 9 meV per atom below a measured form, which is in space group Pm-3m (COD 1538111).", "No lower state came from starting with parallel or opposed spins."]}, "run_times": {"relaxation_and_ground_state": ["The learned potential PET-MAD, first guess at the structure, which DFT may not use (8 atoms): 13 s on 4 vCPUs (AMD EPYC).", "r²SCAN single point, 10 runs (8 atoms): from 9 s (280 k-points, light settings) to 23 s (700 k-points) on 4 vCPUs (AMD EPYC), summing to 2.3 min.", "r²SCAN single point, 5 runs (16 atoms, spin-polarised, light settings): from 12 s (147 k-points) to 15 s (160 k-points) on 16 vCPUs (AMD EPYC), summing to 67 s.", "r²SCAN relaxation, 2 runs (8 atoms): 9 s (294 k-points, 5 steps) and 13 s (700 k-points, 4 steps) on 16 vCPUs (AMD EPYC).", "r²SCAN single point with band energies (8 atoms, 392 k-points, bands at 296 k-points): 12 s on 16 vCPUs (AMD EPYC).", "r²SCAN single point with density of states (8 atoms, 144 k-points, 1,152-point k-mesh for the density of states): 22 s on 4 vCPUs (AMD EPYC).", "r²SCAN+SOC single point with density of states (8 atoms, 144 k-points, 1,152-point k-mesh for the density of states): 29 s on 16 vCPUs (AMD EPYC).", "Together these used 46 vCPU-minutes."]}}